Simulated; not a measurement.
{"formula": "Ca2Pt4AlSi3", "space_group": "P-4m2", "property": "plasma frequency and Fermi velocity", "method": {"name": "r²SCAN", "program": "The DFT code and BoltzTraP2 26.3.1", "known_error": "In our tests on 28 metals, its plasma frequencies missed the measured ones by 13% in the median and were mostly too high, most of all in the magnets Fe and FeSn, at 1.7 and 2.6 times the measured."}, "notes": ["BoltzTraP2 interpolated the bands from 720 irreducible k-points. The sums over the Fermi surface are at 300 K, without spin–orbit coupling. The plasma frequency is Drude's, unscreened. All electrons are taken to have one mean free path λ, which isn't calculated. Correlations that make electrons heavier are left out."], "structure": {"cell": {"a": 4.154, "c": 10.185}, "sites": [["Ca", "2g", 0, 0.5, 0.2496], ["Pt", "1a", 0, 0, 0], ["Pt", "1b", 0.5, 0.5, 0], ["Pt", "2g", 0, 0.5, 0.6354], ["Al", "1c", 0.5, 0.5, 0.5], ["Si", "1d", 0, 0, 0.5], ["Si", "2g", 0, 0.5, 0.8695]], "relaxed_in": "r²SCAN", "starting_structure": "a calculated one from the Alexandria database"}, "values": {"plasma_frequency_eV": 4.55, "rms_fermi_velocity_1e5_m_per_s": 5.29, "resistivity_times_mean_free_path_1e-16_ohm_m2": 13.0, "lowest_plasma_frequency_eV": 2.67, "highest_plasma_frequency_eV": 5.24, "resistivity_times_mean_free_path_along_best_axis_1e-16_ohm_m2": 9.72, "resistivity_times_mean_free_path_along_worst_axis_1e-16_ohm_m2": 39.6}, "ground_state": {"method": "r²SCAN", "program": "dft", "energy_above_hull_meV_per_atom": 0, "magnetic_order": "none"}, "notes_on_the_results": {"notes": ["The plasma frequency is 5.24 eV in the ab plane and 2.67 along c, with a root mean square of 4.55. On their own k-mesh, these sums have 0.50 states per eV and atom at the Fermi level.", "The resistivity times λ is 9.72 × 10⁻¹⁶ Ω m² in the ab plane and 39.6 along c, with a harmonic mean of 13.0."]}, "run_times": {"this_property": ["r²SCAN single point with band energies (10 atoms, 256 k-points, bands at 50 k-points): 35 s on 4 vCPUs (AMD EPYC).", "r²SCAN single point with band energies, 6 runs (10 atoms, 256 k-points): from 15 s (bands at 288 k-points) to 29 s (bands at 720 k-points) on 16 vCPUs (AMD EPYC), summing to 2.2 min.", "BoltzTraP2, band interpolation and Boltzmann transport, 4 runs (10 atoms): from 3 s (7 bands, 50 irreducible k-points) to 7 s (8 bands, 720 irreducible k-points) on 4 vCPUs (AMD EPYC), summing to 18 s.", "Together these used 39 vCPU-minutes."]}}